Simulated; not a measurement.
{"formula": "C8H24N2O4S", "space_group": "P4_2/nmc", "property": "relaxed structure and formation energy", "method": {"name": "r²SCAN+rVV10", "program": "dft", "known_error": "On molecular and organic crystals with hydrogen in our tests, none with a Hubbard U, it put 14 formation energies 0.1 eV per atom below their measured enthalpies, and made volumes 5% too small, on average. Its competing phases and elements may have used any of our builds. Put on one zero, their energies agreed within 0.13 meV per atom in nine of ten, but about one magnetic run in fifty ended in another state."}, "notes": ["The hull is built from a list of measured and predicted phases of these elements, in the same method. Most of those were relaxed by a learned potential and then loosely by DFT, which in a few left the potential's cell as it was.", "The formation energy leaves out zero-point energy, which matters with so much hydrogen.", "The cohesive energy is relative to free atoms, and not to free molecules.", "An organic compound can lie far above the hull and still keep, since its bonds change only over high barriers.", "The groups are judged by their atoms' distances, and leave out bonds to metals.", "A label such as C1 counts that element's sites, in the structure's order.", "The formation energy is relative to graphite, H₂ molecules, O₂ molecules, N₂ molecules and orthorhombic S₈.", "Our list of phases has no other structure of this formula, so none was compared.", "In a crystal of molecules, the gap in r²SCAN+rVV10 was typically 35 to 45% narrower than by G₀W₀ in our tests."], "structure": {"origin_choice": 2, "cell": {"a": 7.384, "c": 10.864}, "sites": [["C", "8g", 0.25, 0.0851, 0.6396], ["C", "8g", 0.25, 0.085, 0.9803], ["H", "8g", 0.25, 0.5321, 0.5787], ["H", "8g", 0.25, 0.5339, 0.0396], ["H", "16h", 0.0894, 0.1281, 0.1963], ["H", "16h", 0.0915, 0.1286, 0.4235], ["O", "8g", 0.25, 0.5855, 0.329], ["N", "4d", 0.25, 0.25, 0.0601], ["S", "2a", 0.75, 0.25, 0.75]], "relaxed_in": "r²SCAN+rVV10", "before_relaxation": {"source": "a measured one from the Crystallography Open Database", "space_group": "P4_2/nmc", "origin_choice": 2, "cell": {"a": 7.535, "c": 10.991}, "sites": [["C", "8g", 0.25, 0.0874, 0.6345], ["C", "8g", 0.25, 0.0879, 0.9778], ["H", "8g", 0.25, 0.508, 0.581], ["H", "8g", 0.25, 0.513, 0.031], ["H", "16h", 0.088, 0.151, 0.1833], ["H", "16h", 0.097, 0.147, 0.4261], ["O", "8g", 0.25, 0.5918, 0.3268], ["N", "4d", 0.25, 0.25, 0.0562], ["S", "2a", 0.75, 0.25, 0.75]]}}, "values": {"formation_energy_eV_per_atom": -0.374, "energy_above_hull_meV_per_atom": 127, "cohesive_energy_eV_per_atom": 4.01, "band_gap_eV": 4.57, "gap_is_direct": true, "least_direct_gap_eV": 4.57, "density_g_per_cm3": 1.37, "volume_Å3_per_atom": 7.59, "magnetic_order": "none", "covalent_groups_of_non_metals_per_formula_unit": {"C4H12N": 2, "SO4": 1}, "dimensions_of_bonding": 0, "is_polar": false, "nearest_neighbours_Å": {"C–H": 1.09, "C–N": 1.49, "O–S": 1.49}, "neighbours": {"C1 and C2": "3 H at 1.09 Å and 1 N at 1.49 to 1.50 Å", "H1, H2, H3 and H4": "1 C at 1.09 Å", "O": "1 S at 1.49 Å", "N": "4 C (2 at 1.49 and 2 at 1.50 Å)", "S": "4 O at 1.49 Å"}, "lowest_mixture_of_other_formulas": [{"formula": "H2O", "space_group": "R-3", "share_of_atoms": 0.308, "formation_energy_eV_per_atom": -1.067, "structure_is_from": "the Materials Project"}, {"formula": "(NH4)2S", "space_group": "Fm-3m", "share_of_atoms": 0.282, "formation_energy_eV_per_atom": -0.377, "structure_is_from": "OQMD"}, {"formula": "CH4", "space_group": "I-43m", "share_of_atoms": 0.256, "formation_energy_eV_per_atom": -0.258, "structure_is_from": "the Materials Project"}, {"formula": "C", "share_of_atoms": 0.154}], "energy_above_that_mixture_meV_per_atom": 127}, "measured": ["Measured at 223 K: a = 7.535 Å and c = 10.991 Å (Malchus and Jansen, Acta Crystallographica, Section B, 1998; COD 2002996). The relaxed volume is 5.1% smaller. In the measured cell, the relaxed fractional coordinates put every atom but H within 0.06 Å of its measured place, and every H within 0.23 Å. A measured place of H is often rough, above all where it was found with X-rays, which hardly see H and put it too near the atom that it is bonded to."], "notes_on_the_results": {"notes": ["DFT reaches this structure both by itself and after a learned potential has taken the relaxation's first steps. No distortion of lower symmetry was looked for, except any that an order of spins or orbitals brings, so the crystal may be unstable against one.", "Its volume ends 5% smaller than in the measured structure from which it began. The calculation leaves out thermal and zero-point expansion.", "The strongest bonds, judged by their lengths, form separate C₄H₁₂N and SO₄ groups, and the shortest contact between those is H–O at 2.22 Å. Between atoms other than H it is C–O at 3.21 Å.", "The relaxed crystal is itself among the listed phases, one from the Materials Project, and the Materials Project or the COD lists a sample in its space group.", "No moments survive from a start with parallel spins.", "The band gap is direct, at Γ."]}, "run_times": {"relaxation_and_ground_state": ["The learned potential PET-MAD, first guess at the structure, which DFT may not use (78 atoms): 25 s on 4 vCPUs (AMD EPYC).", "r²SCAN+rVV10 single point, 2 runs (78 atoms, 3×3×3 k-mesh, spin-polarised): 8 to 11 s each on 16 vCPUs (AMD EPYC).", "r²SCAN+rVV10 relaxation, 4 runs (78 atoms): from 12 s (18 k-points, 6 steps) to 19 s (3×3×3 k-mesh, 9 steps) on 16 vCPUs (AMD EPYC), summing to 60 s.", "r²SCAN+rVV10 single point with band energies, 2 runs (78 atoms, 3×3×3 k-mesh): 8 s (bands at 6 k-points) and 9 s (bands at 29 k-points) on 16 vCPUs (AMD EPYC).", "Together these used 27 vCPU-minutes."]}}